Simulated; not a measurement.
{"formula": "LaAl12O19", "space_group": "P6_3mc", "property": "band gap", "method": {"name": "HSE06, without phonons or spin–orbit coupling", "program": "dft", "known_error": "In our tests HSE06 left no gap in two magnets that are measured to have one of about 1 eV or more."}, "notes": ["The calculation keeps the crystal's symmetry, so it could miss a gap that needs orbitals or charges to order, or atoms to pair.", "The remaining notes are on the crystal's structure and ground state.", "Without a U, r²SCAN can turn an insulating oxide or halide with moments into a metal.", "r²SCAN can give a metal moments that are too large, or that the real one lacks, and can choose the wrong order."], "caution": "The crystal's structure or ground state is in some doubt; see the notes after the results.", "values": {"band_gap_eV": 0.0, "sizes_of_the_largest_moments_within_atomic_spheres_μB": {"La": 0.25}}, "structure": {"cell": {"a": 5.584, "c": 22.158}, "sites": [["La", "2b", "1/3", "2/3", -0.0001], ["Al", "2a", 0, 0, 0.0149], ["Al", "2a", 0, 0, 0.2513], ["Al", "2b", "1/3", "2/3", 0.2781], ["Al", "2b", "1/3", "2/3", 0.4416], ["Al", "2b", "1/3", "2/3", 0.5612], ["Al", "2b", "1/3", "2/3", 0.7244], ["Al", "6c", 0.1673, 0.8327, 0.8593], ["Al", "6c", 0.1692, 0.8308, 0.1438], ["O", "2a", 0, 0, 0.1019], ["O", "2a", 0, 0, 0.3968], ["O", "2b", "1/3", "2/3", 0.1956], ["O", "2b", "1/3", "2/3", 0.8069], ["O", "6c", 0.1545, 0.8455, 0.6985], ["O", "6c", 0.1557, 0.8443, 0.3023], ["O", "6c", 0.1815, 0.8185, 0.5022], ["O", "6c", 0.4968, 0.5032, 0.1028], ["O", "6c", 0.4969, 0.5031, 0.9002]], "relaxed_in": "r²SCAN", "starting_structure": "a calculated one from the Materials Project"}, "ground_state": {"method": "r²SCAN", "program": "dft", "energy_above_hull_meV_per_atom": 68, "band_gap_eV": 0.0, "magnetic_order": "ferromagnetic", "kind_of_order_is_decided_in_this_method": false}, "notes_on_the_results": {"notes": ["Neither spin has a gap at the Fermi level in HSE06.", "The remaining notes are on the crystal's structure and ground state.", "The magnetic order is undecided, since the lowest states are too close to rank with confidence.", "A distortion to a lower symmetry strains the crystal by up to 0.6% and shifts atoms by up to 0.08 Å, which is averaged out in the structure that is given.", "The ground state's Fermi level lies about 0.8 eV above a gap of about 5.7 eV, with 2 electrons between them for every 64 atoms."]}, "run_times": {"this_property": ["HSE06 single point with band energies (64 atoms, 30 k-points, bands at 6 k-points, spin-polarised): 33 min on 32 vCPUs (AMD EPYC)."]}}